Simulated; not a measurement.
{"formula": "SmNiGe", "space_group": "Pnma", "property": "plasma frequency and Fermi velocity", "method": {"name": "r²SCAN", "program": "Our DFT code and BoltzTraP2 26.3.1", "known_error": "In our tests on 28 metals, its plasma frequencies missed the measured ones by 13% in the median and were mostly too high, most of all in the magnets Fe and FeSn, at 1.7 and 2.6 times the measured."}, "notes": ["BoltzTraP2 interpolated the bands from 2815 irreducible k-points. The sums over the Fermi surface are at 300 K, without spin–orbit coupling. The plasma frequency is Drude's, unscreened. All electrons are taken to have one mean free path λ, which isn't calculated. Correlations that make electrons heavier are left out.", "The remaining notes are on the crystal's structure and ground state.", "A real form can lie above another if it is made at high pressure or temperature. DFT can also misrank two forms, as r²SCAN puts rutile above anatase, and hcp Co above bcc.", "Sm is calculated as trivalent, with its 4f electrons held in the core, so their moment and levels are left out. Its PAW file is pslibrary's, regenerated with an added f projector that was set by agreement with VASP."], "caution": "The crystal's structure or ground state is in some doubt; see the notes after the results.", "values": {"plasma_frequency_eV": 3.19, "rms_fermi_velocity_1e5_m_per_s": 3.12, "resistivity_times_mean_free_path_1e-16_ohm_m2": 16.4, "lowest_plasma_frequency_eV": 2.82, "highest_plasma_frequency_eV": 3.78, "resistivity_times_mean_free_path_along_best_axis_1e-16_ohm_m2": 11.1, "resistivity_times_mean_free_path_along_worst_axis_1e-16_ohm_m2": 21.6}, "structure": {"cell": {"a": 7.123, "b": 4.274, "c": 7.268}, "sites": [["Sm", "4c", 0.0109, 0.25, 0.2055], ["Ni", "4c", 0.3103, 0.25, 0.9187], ["Ge", "4c", 0.1949, 0.25, 0.589]], "relaxed_in": "r²SCAN", "starting_structure": "a calculated one from the Materials Project"}, "ground_state": {"method": "r²SCAN", "program": "our DFT code", "energy_above_hull_meV_per_atom": 13, "magnetic_order_without_4f_moments": "none"}, "notes_on_the_results": {"notes": ["The plasma frequency is 3.78 eV along b, 2.88 along c and 2.82 along a, with a root mean square of 3.19. On their own k-mesh, these sums have 0.74 states per eV and atom at the Fermi level.", "The resistivity times λ is 11.1 × 10⁻¹⁶ Ω m² along b, 21.6 along a and 21.6 along c, with a harmonic mean of 16.4.", "The remaining notes are on the crystal's structure and ground state.", "The crystal lies 13 meV per atom above another structure of this formula, one from our own calculations in space group I4_1md."]}, "run_times": {"this_property": ["Our DFT code, r²SCAN single point with band energies, 11 runs (12 atoms, 192 k-points): from 10 s (bands at 72 k-points) to 75 s (bands at 939 k-points) on 16 vCPUs, summing to 4.4 min.", "BoltzTraP2, band interpolation and Boltzmann transport, 5 runs (12 atoms, 6 bands): from 3 s (72 irreducible k-points) to 43 s (2,815 irreducible k-points) on 4 vCPUs (AMD EPYC), summing to 63 s.", "Together these used 74 vCPU-minutes."]}}